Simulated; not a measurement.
{"material": "amorphous Zn₀.₈La₀.₂O₁.₁ on monolayer MoSe₂", "family": "amorphous insulators on monolayer channels", "design": {"channel": "MoSe2", "host": "Zn", "guest": "La", "share": 0.2, "nitrogen": 0}, "what": "one periodic stack of amorphous Zn₀.₈La₀.₂O₁.₁ and monolayer MoSe₂, with two interfaces", "formula": "La14Mo12Zn56H8O81Se24", "method": "A stack is periodic, with one perfect trigonal prismatic sheet of 12 formula units between the two faces of a film of the insulator. The film was melted and quenched alone by the learned potential PET-MAD, with every mass set to 25 u, and four hydrogens on each face, which extra anions balance (two H₂O in an oxide). Restraints kept it within 21 Å, the anions apart, and each hydrogen on an anion near its face. That potential, with D3's dispersion, laid the sheet on the film and set the stack's height. Then r²SCAN+rVV10 relaxed its atoms for up to about eight steps at Γ, and r²SCAN at one other k-point lined up the sheet and the film's middle by the potentials at their atoms. The insulator's edges are medians over 6 cells of the glass alone, which PET-MAD quenched and r²SCAN relaxed. They are from PBE0 with 1/ε∞ of exact exchange, in one snapshot of PET-MAD's zero-point and 300 K vibrations. The sheet is cut from the 2H crystal, as r²SCAN+rVV10 relaxes that. Its edges are the free sheet's in HSE06, each moved as spin–orbit coupling moves r²SCAN's. The code is our DFT code, but for the crystal, the spin–orbit shifts and the glass's ε∞, which are VASP's.", "check_against_measurements": {"summary": "This method failed its check, against 20 barriers for holes by photoemission on MoS₂ and WS₂ of one or more layers. A change of insulator was 1.31 eV off (root mean square), where 0.5 was allowed and predicting no change gives 1.28. The values were 1.0 eV off, and the worst, one each of TiO₂ and ZnO, 2.5 eV. Three changes of channel on silica were 0.95 eV off, against 0.57. Six conduction edges by internal photoemission were from 0.4 eV too low to 1.4 eV too high. These figures are from before hydrogen was tethered to the anions in the melt. The channel's gap, which the barrier for electrons subtracts, is unchecked, as are the density, the permittivity and the bonds.", "properties": {}}, "caveats": ["The barriers rest on the dipoles of the film's faces, which the potential and the assumed amount of hydrogen set, and the standard errors leave that out. The potential feels no long-range field, and nothing keeps a film unpolarised. So a stack's barriers are for the film's middle, between faces whose own can differ by 2 eV. An insulator that is grown on a sheet may meet it quite differently, and its screening of the sheet's gap isn't included.", "A stack has a gap if r²SCAN gives it over 0.3 eV at its one k-point. The others are averaged in, and the mean is unsound if they are the majority.", "By our own rule, a cell is partly crystallised if its cations' strongest Bragg peak is over half a perfect crystal's. Glassy ones have 0.15 to 0.4 of it, and some lie between.", "The hybrid's gaps of these glasses can miss those of real films by about 2 eV either way. Silica's is 9.9 eV against a measured 8.9 (Afanas'ev and Stesmans, 2000).", "The quick quench leaves defects in some films, such as molecules of water, or silicon with under four anions."], "this_stack": {"electron_barrier_ev": 1.056, "hole_barrier_ev": 0.782, "r2scan_gap_at_one_k_point_ev": 1.376}, "mean_of_all_stacks": {"electron_barrier_ev": 1.01, "hole_barrier_ev": 0.829, "percent_with_a_gap": 100.0}, "partly_crystallised": false, "strongest_bragg_peak_of_the_cations": 0.195, "closest_pair_across_without_hydrogen": {"atoms": "Se–O", "angstrom": 2.98}, "hydrogens_on_no_anion": 0, "oxygens_with_two_or_more_hydrogens": 0, "quench_ps": 16.8, "structure_from_learned_potential": {"lattice_angstrom": [[11.46, 0.0, 0.0], [-5.73, 9.924, 0.0], [0.0, 0.0, 26.771]], "sites_fractional": [["Mo", 0.1826, 0.7024, 0.0595], ["Se", 0.8477, 0.3684, 0.9977], ["Se", 0.8506, 0.3705, 0.1222], ["Mo", 0.3496, 0.0368, 0.0601], ["Se", 0.0158, 0.7027, 0.9987], ["Se", 0.0159, 0.7024, 0.1213], ["Mo", 0.1826, 0.2035, 0.059], ["Se", 0.8504, 0.8712, 0.998], ["Se", 0.8493, 0.8681, 0.1224], ["Mo", 0.3499, 0.5359, 0.0591], ["Se", 0.0151, 0.2015, 0.9976], ["Se", 0.0182, 0.2053, 0.122], ["Mo", 0.5177, 0.8695, 0.0606], ["Se", 0.183, 0.5357, 0.9973], ["Se", 0.1807, 0.5353, 0.1202], ["Mo", 0.5162, 0.3693, 0.0593], ["Se", 0.1828, 0.0357, 0.9977], ["Se", 0.1824, 0.0382, 0.1209], ["Mo", 0.6846, 0.7033, 0.0595], ["Se", 0.35, 0.3694, 0.9971], ["Se", 0.3495, 0.3693, 0.1205], ["Mo", 0.8524, 0.0367, 0.0611], ["Se", 0.5175, 0.7036, 0.9979], ["Se", 0.5176, 0.7025, 0.1212], ["Mo", 0.683, 0.205, 0.061], ["Se", 0.3513, 0.8696, 0.9992], ["Se", 0.3495, 0.8685, 0.1215], ["Mo", 0.8486, 0.5349, 0.0597], ["Se", 0.5166, 0.2027, 0.9983], ["Se", 0.5148, 0.2033, 0.1221], ["Mo", 0.0156, 0.87, 0.06], ["Se", 0.6834, 0.5366, 0.9974], ["Se", 0.6824, 0.5356, 0.1213], ["Mo", 0.0143, 0.368, 0.0593], ["Se", 0.6863, 0.0393, 0.0012], ["Se", 0.6839, 0.037, 0.1227], ["La", 0.8608, 0.8906, 0.5345], ["Zn", 0.7283, 0.071, 0.4687], ["O", 0.2016, 0.2279, 0.5221], ["O", 0.1091, 0.4985, 0.3946], ["O", 0.2766, 0.9333, 0.639], ["O", 0.9769, 0.6023, 0.6422], ["O", 0.5688, 0.0609, 0.5942], ["Zn", 0.4585, 0.1879, 0.7629], ["O", 0.6464, 0.5936, 0.4599], ["Zn", 0.7116, 0.1385, 0.352], ["O", 0.7995, 0.9726, 0.6266], ["Zn", 0.9112, 0.4498, 0.689], ["O", 0.3138, 0.5128, 0.3137], ["O", 0.6496, 0.7331, 0.2823], ["La", 0.2895, 0.3579, 0.7009], ["Zn", 0.3746, 0.9032, 0.3826], ["O", 0.27, 0.7893, 0.7355], ["Zn", 0.4254, 0.8985, 0.6318], ["O", 0.856, 0.1451, 0.5288], ["Zn", 0.0046, 0.1288, 0.7623], ["Zn", 0.079, 0.7648, 0.4769], ["Zn", 0.6387, 0.5843, 0.8415], ["Zn", 0.7426, 0.9864, 0.6913], ["La", 0.2119, 0.0759, 0.4621], ["O", 0.0935, 0.1883, 0.431], ["O", 0.005, 0.3947, 0.2414], ["Zn", 0.8226, 0.4967, 0.784], ["Zn", 0.7192, 0.6408, 0.3221], ["O", 0.2934, 0.2298, 0.6301], ["Zn", 0.7657, 0.1986, 0.7763], ["O", 0.7757, 0.6647, 0.5626], ["O", 0.047, 0.2353, 0.3275], ["O", 0.2259, 0.9199, 0.2269], ["La", 0.1578, 0.5765, 0.5718], ["O", 0.3284, 0.1751, 0.8335], ["O", 0.5502, 0.3267, 0.5438], ["O", 0.1254, 0.4603, 0.7009], ["Zn", 0.5543, 0.4332, 0.4165], ["O", 0.9451, 0.0582, 0.2408], ["Zn", 0.3438, 0.1147, 0.6636], ["O", 0.087, 0.7377, 0.5468], ["Zn", 0.9644, 0.2223, 0.2607], ["O", 0.4, 0.2326, 0.4138], ["O", 0.7481, 0.5005, 0.847], ["Zn", 0.1734, 0.919, 0.5793], ["O", 0.9998, 0.8523, 0.698], ["O", 0.0494, 0.9901, 0.5892], ["La", 0.5335, 0.7278, 0.4652], ["Zn", 0.5779, 0.065, 0.8556], ["Zn", 0.0422, 0.2392, 0.4923], ["O", 0.0814, 0.331, 0.5999], ["Zn", 0.9068, 0.8038, 0.7627], ["O", 0.4135, 0.0224, 0.8868], ["O", 0.9742, 0.6902, 0.7905], ["Zn", 0.3848, 0.1255, 0.3464], ["O", 0.8371, 0.2032, 0.4164], ["O", 0.7758, 0.7576, 0.8815], ["O", 0.1634, 0.7731, 0.8657], ["O", 0.3177, 0.0158, 0.5294], ["O", 0.441, 0.801, 0.271], ["O", 0.5283, 0.2169, 0.6864], ["O", 0.2399, 0.88, 0.4339], ["La", 0.2589, 0.3343, 0.3683], ["O", 0.3348, 0.5251, 0.2155], ["Zn", 0.6341, 0.5137, 0.5256], ["O", 0.4531, 0.5353, 0.8417], ["Zn", 0.9648, 0.9715, 0.6559], ["Zn", 0.0035, 0.2797, 0.667], ["Zn", 0.3244, 0.407, 0.5037], ["O", 0.5604, 0.9595, 0.6882], ["Zn", 0.094, 0.4255, 0.7762], ["O", 0.4557, 0.3593, 0.7551], ["O", 0.3225, 0.7094, 0.4985], ["Zn", 0.1889, 0.5042, 0.2591], ["O", 0.5059, 0.4751, 0.6529], ["Zn", 0.7991, 0.903, 0.2674], ["Zn", 0.2772, 0.6476, 0.6951], ["O", 0.431, 0.7698, 0.3843], ["O", 0.5665, 0.1088, 0.7848], ["Zn", 0.4691, 0.9199, 0.7527], ["O", 0.8225, 0.3222, 0.3277], ["Zn", 0.8935, 0.2915, 0.5784], ["Zn", 0.1759, 0.8712, 0.7032], ["O", 0.5853, 0.9073, 0.8967], ["Zn", 0.9774, 0.331, 0.3639], ["Zn", 0.8627, 0.6698, 0.6726], ["Zn", 0.1368, 0.1925, 0.5904], ["O", 0.493, 0.827, 0.8095], ["Zn", 0.8268, 0.703, 0.4357], ["Zn", 0.5112, 0.1452, 0.5438], ["O", 0.6269, 0.831, 0.5451], ["La", 0.7434, 0.9032, 0.8348], ["Zn", 0.5527, 0.187, 0.4335], ["O", 0.8072, 0.0566, 0.7562], ["O", 0.1674, 0.2991, 0.7838], ["Zn", 0.1752, 0.0475, 0.7947], ["La", 0.1414, 0.0522, 0.2686], ["O", 0.8372, 0.7775, 0.3712], ["O", 0.2731, 0.0586, 0.7359], ["Zn", 0.2274, 0.5577, 0.4513], ["Zn", 0.1498, 0.7091, 0.7944], ["Zn", 0.4625, 0.6403, 0.2654], ["O", 0.7491, 0.9174, 0.4535], ["Zn", 0.4014, 0.6301, 0.7941], ["Zn", 0.604, 0.6513, 0.7256], ["O", 0.3599, 0.4916, 0.4392], ["Zn", 0.362, 0.8939, 0.4921], ["O", 0.9895, 0.9753, 0.8036], ["La", 0.5609, 0.6862, 0.615], ["O", 0.7751, 0.502, 0.7147], ["O", 0.1461, 0.6463, 0.2973], ["O", 0.832, 0.2715, 0.6512], ["Zn", 0.6396, 0.1551, 0.6601], ["La", 0.3407, 0.7581, 0.8813], ["Zn", 0.9008, 0.6031, 0.5765], ["O", 0.5535, 0.0597, 0.4817], ["O", 0.8576, 0.576, 0.3118], ["Zn", 0.9439, 0.4887, 0.2826], ["O", 0.05, 0.1508, 0.6909], ["La", 0.9293, 0.6934, 0.8785], ["O", 0.1074, 0.4305, 0.5011], ["O", 0.7401, 0.9956, 0.3268], ["O", 0.5299, 0.0906, 0.3699], ["O", 0.9003, 0.4464, 0.5468], ["O", 0.9517, 0.8321, 0.2736], ["O", 0.6918, 0.371, 0.4252], ["La", 0.911, 0.0139, 0.3856], ["La", 0.0431, 0.7717, 0.3524], ["O", 0.461, 0.5224, 0.5492], ["O", 0.9864, 0.8787, 0.4681], ["O", 0.7159, 0.7223, 0.782], ["Zn", 0.3504, 0.3552, 0.8173], ["O", 0.3495, 0.704, 0.6266], ["Zn", 0.6984, 0.0106, 0.5752], ["Zn", 0.5909, 0.4072, 0.6973], ["O", 0.2161, 0.5853, 0.8144], ["O", 0.9528, 0.6319, 0.4313], ["La", 0.8993, 0.4198, 0.46], ["O", 0.1073, 0.0195, 0.3521], ["O", 0.7774, 0.1522, 0.8511], ["O", 0.3597, 0.2457, 0.3018], ["O", 0.7309, 0.7311, 0.6732], ["O", 0.9036, 0.3812, 0.7647], ["O", 0.5817, 0.4588, 0.3445], ["Zn", 0.7264, 0.4125, 0.3505], ["O", 0.4188, 0.6062, 0.723], ["Zn", 0.2625, 0.6295, 0.3494], ["Zn", 0.2944, 0.8301, 0.2694], ["O", 0.279, 0.9339, 0.3265], ["Zn", 0.5599, 0.8504, 0.3262], ["Zn", 0.45, 0.3597, 0.5932], ["H", 0.221, 0.8975, 0.1922], ["H", 0.3443, 0.5709, 0.1844], ["H", 0.4468, 0.3307, 0.3051], ["H", 0.931, 0.7609, 0.2502], ["H", 0.6215, 0.9402, 0.9295], ["H", 0.3562, 0.136, 0.8603], ["H", 0.4275, 0.0478, 0.9215], ["H", 0.8242, 0.2262, 0.8738]]}, "structure_after_r2scan": {"lattice_angstrom": [[11.46, 0.0, 0.0], [-5.73, 9.924, 0.0], [0.0, 0.0, 26.771]], "sites_fractional": [["Mo", 0.1992, 0.7357, 0.0556], ["Se", 0.8647, 0.401, 0.9939], ["Se", 0.8675, 0.4034, 0.1188], ["Mo", 0.3664, 0.0688, 0.0568], ["Se", 0.0317, 0.736, 0.9935], ["Se", 0.0326, 0.7351, 0.1176], ["Mo", 0.2008, 0.237, 0.0563], ["Se", 0.8674, 0.9041, 0.9942], ["Se", 0.8672, 0.9019, 0.119], ["Mo", 0.3674, 0.5692, 0.0558], ["Se", 0.0334, 0.2349, 0.9941], ["Se", 0.0347, 0.2377, 0.1191], ["Mo", 0.5343, 0.9017, 0.0566], ["Se", 0.2003, 0.569, 0.9932], ["Se", 0.1979, 0.5688, 0.1166], ["Mo", 0.5331, 0.4031, 0.0562], ["Se", 0.2007, 0.07, 0.9943], ["Se", 0.1998, 0.0699, 0.1187], ["Mo", 0.7016, 0.7361, 0.0559], ["Se", 0.367, 0.4025, 0.9936], ["Se", 0.3671, 0.4038, 0.1184], ["Mo", 0.8688, 0.0696, 0.0573], ["Se", 0.535, 0.7354, 0.9938], ["Se", 0.5348, 0.7354, 0.1181], ["Mo", 0.7002, 0.2369, 0.0573], ["Se", 0.3677, 0.902, 0.9951], ["Se", 0.3665, 0.9006, 0.1184], ["Mo", 0.8655, 0.5679, 0.0558], ["Se", 0.5341, 0.2366, 0.9951], ["Se", 0.5324, 0.2364, 0.119], ["Mo", 0.0333, 0.9034, 0.0563], ["Se", 0.6994, 0.5692, 0.9935], ["Se", 0.7003, 0.5692, 0.1184], ["Mo", 0.0318, 0.4016, 0.0556], ["Se", 0.7031, 0.0717, 0.9962], ["Se", 0.7005, 0.069, 0.1193], ["La", 0.8604, 0.877, 0.5355], ["Zn", 0.7376, 0.0725, 0.4703], ["O", 0.2114, 0.2269, 0.5234], ["O", 0.1442, 0.4918, 0.3938], ["O", 0.2696, 0.9156, 0.6375], ["O", 0.9903, 0.5781, 0.638], ["O", 0.5634, 0.0416, 0.595], ["Zn", 0.4365, 0.1536, 0.7602], ["O", 0.6801, 0.6131, 0.4746], ["Zn", 0.7251, 0.1488, 0.3538], ["O", 0.7956, 0.9523, 0.6244], ["Zn", 0.9072, 0.4335, 0.6881], ["O", 0.3234, 0.5122, 0.3093], ["O", 0.6574, 0.7394, 0.282], ["La", 0.2705, 0.3337, 0.7077], ["Zn", 0.3886, 0.9061, 0.3809], ["O", 0.2556, 0.767, 0.7307], ["Zn", 0.4191, 0.8813, 0.6334], ["O", 0.8644, 0.1333, 0.5299], ["Zn", 0.9918, 0.0948, 0.7664], ["Zn", 0.096, 0.7626, 0.4754], ["Zn", 0.5963, 0.5358, 0.8402], ["Zn", 0.7272, 0.9393, 0.6945], ["La", 0.2191, 0.076, 0.4641], ["O", 0.1023, 0.1888, 0.4312], ["O", 0.0053, 0.3918, 0.2436], ["Zn", 0.8022, 0.4803, 0.7792], ["Zn", 0.7156, 0.6448, 0.3264], ["O", 0.2907, 0.2212, 0.635], ["Zn", 0.7499, 0.174, 0.7733], ["O", 0.7813, 0.6506, 0.5849], ["O", 0.0562, 0.2341, 0.3282], ["O", 0.2233, 0.9104, 0.2223], ["La", 0.1583, 0.5608, 0.5779], ["O", 0.2501, 0.133, 0.8457], ["O", 0.5649, 0.326, 0.5577], ["O", 0.1051, 0.4366, 0.7034], ["Zn", 0.5561, 0.4478, 0.4254], ["O", 0.9593, 0.0614, 0.239], ["Zn", 0.3292, 0.0926, 0.6646], ["O", 0.089, 0.722, 0.5448], ["Zn", 0.9706, 0.2197, 0.2627], ["O", 0.4021, 0.2237, 0.4138], ["O", 0.7381, 0.4965, 0.8444], ["Zn", 0.1737, 0.9063, 0.5765], ["O", 0.9774, 0.8201, 0.6854], ["O", 0.0542, 0.9843, 0.5858], ["La", 0.548, 0.7308, 0.4627], ["Zn", 0.5796, 0.093, 0.8583], ["Zn", 0.0497, 0.2349, 0.4938], ["O", 0.0792, 0.3183, 0.6034], ["Zn", 0.8607, 0.7752, 0.7462], ["O", 0.4138, 0.0546, 0.8875], ["O", 0.9499, 0.6707, 0.7768], ["Zn", 0.3908, 0.1261, 0.3484], ["O", 0.8499, 0.2078, 0.4186], ["O", 0.7529, 0.7668, 0.8874], ["O", 0.1656, 0.8305, 0.8404], ["O", 0.3243, 0.0108, 0.5297], ["O", 0.4496, 0.8076, 0.269], ["O", 0.5163, 0.1948, 0.6875], ["O", 0.2528, 0.8793, 0.4323], ["La", 0.2715, 0.3408, 0.37], ["O", 0.3382, 0.5604, 0.2093], ["Zn", 0.6391, 0.5091, 0.5357], ["O", 0.4159, 0.492, 0.847], ["Zn", 0.9663, 0.9655, 0.6522], ["Zn", 0.9871, 0.2521, 0.6692], ["Zn", 0.325, 0.4138, 0.5082], ["O", 0.5543, 0.941, 0.6897], ["Zn", 0.0683, 0.4063, 0.7784], ["O", 0.4351, 0.3239, 0.7616], ["O", 0.3443, 0.7166, 0.4959], ["Zn", 0.1913, 0.506, 0.2587], ["O", 0.503, 0.478, 0.6643], ["Zn", 0.8175, 0.8996, 0.2648], ["Zn", 0.2638, 0.62, 0.6966], ["O", 0.4472, 0.7737, 0.381], ["O", 0.5464, 0.0809, 0.7858], ["Zn", 0.45, 0.8941, 0.7513], ["O", 0.8368, 0.341, 0.3365], ["Zn", 0.8914, 0.2742, 0.5796], ["Zn", 0.1538, 0.8434, 0.6984], ["O", 0.5606, 0.9184, 0.8938], ["Zn", 0.9911, 0.3321, 0.3657], ["Zn", 0.8525, 0.6419, 0.659], ["Zn", 0.1415, 0.1869, 0.5905], ["O", 0.4596, 0.7935, 0.8101], ["Zn", 0.8434, 0.7041, 0.4372], ["Zn", 0.5153, 0.1426, 0.5477], ["O", 0.6294, 0.8179, 0.5449], ["La", 0.7021, 0.8779, 0.8319], ["Zn", 0.5567, 0.191, 0.434], ["O", 0.794, 0.0343, 0.7582], ["O", 0.1358, 0.2775, 0.7871], ["Zn", 0.1547, 0.9767, 0.8012], ["La", 0.152, 0.0505, 0.2686], ["O", 0.8448, 0.7778, 0.373], ["O", 0.2496, 0.0246, 0.7367], ["Zn", 0.2371, 0.5679, 0.4534], ["Zn", 0.1231, 0.6889, 0.7848], ["Zn", 0.4695, 0.6447, 0.2643], ["O", 0.7605, 0.9203, 0.454], ["Zn", 0.3566, 0.5902, 0.8052], ["Zn", 0.566, 0.6192, 0.7326], ["O", 0.3994, 0.4863, 0.4415], ["Zn", 0.3779, 0.8991, 0.4911], ["O", 0.9593, 0.9246, 0.7992], ["La", 0.5672, 0.6851, 0.6191], ["O", 0.7649, 0.4903, 0.7061], ["O", 0.1525, 0.647, 0.2989], ["O", 0.8232, 0.2527, 0.6503], ["Zn", 0.6325, 0.1347, 0.6616], ["La", 0.3195, 0.7904, 0.873], ["Zn", 0.9072, 0.5843, 0.5731], ["O", 0.5667, 0.0695, 0.4831], ["O", 0.8593, 0.5837, 0.3091], ["Zn", 0.947, 0.4895, 0.2854], ["O", 0.0385, 0.1281, 0.6939], ["La", 0.9055, 0.7211, 0.8584], ["O", 0.1405, 0.4323, 0.5037], ["O", 0.7544, 0.009, 0.3255], ["O", 0.5413, 0.0952, 0.3705], ["O", 0.9031, 0.4276, 0.544], ["O", 0.959, 0.832, 0.2681], ["O", 0.6913, 0.3803, 0.4304], ["La", 0.9193, 0.016, 0.385], ["La", 0.0561, 0.7761, 0.3523], ["O", 0.4636, 0.5092, 0.5574], ["O", 0.9982, 0.8732, 0.4702], ["O", 0.6856, 0.6837, 0.7894], ["Zn", 0.3077, 0.3112, 0.8229], ["O", 0.3514, 0.6858, 0.6299], ["Zn", 0.6969, 0.9981, 0.5756], ["Zn", 0.5749, 0.3826, 0.702], ["O", 0.1769, 0.5727, 0.8206], ["O", 0.9691, 0.6306, 0.4282], ["La", 0.8986, 0.4166, 0.459], ["O", 0.1144, 0.0151, 0.3521], ["O", 0.7701, 0.1618, 0.8514], ["O", 0.3656, 0.2458, 0.302], ["O", 0.7088, 0.7564, 0.6931], ["O", 0.8778, 0.3608, 0.7628], ["O", 0.5856, 0.469, 0.3522], ["Zn", 0.7331, 0.4281, 0.3553], ["O", 0.3809, 0.569, 0.7346], ["Zn", 0.2798, 0.6338, 0.3473], ["Zn", 0.2998, 0.832, 0.2678], ["O", 0.2908, 0.9378, 0.3247], ["Zn", 0.5759, 0.8619, 0.3221], ["Zn", 0.4499, 0.3569, 0.602], ["H", 0.1475, 0.8422, 0.2035], ["H", 0.35, 0.6399, 0.1925], ["H", 0.4513, 0.3306, 0.3039], ["H", 0.9117, 0.7339, 0.2672], ["H", 0.6029, 0.956, 0.9255], ["H", 0.3151, 0.1166, 0.8636], ["H", 0.427, 0.0904, 0.9209], ["H", 0.8326, 0.2489, 0.8652]]}, "definitions": "The barrier for holes is the channel's valence edge less the insulator's, and that for electrons is the insulator's conduction edge less the channel's. By our own rule, the glass's valence edge passes over one filled level for every 20 anions, which in oxides usually puts it 0.2 to 0.7 eV under the highest, and with nitrogen can put it further. Its conduction edge passes over up to as many empty levels that are spread over fewer than ten atoms.", "run_times": ["r²SCAN and HSE06 on the channel in our DFT code, 2 runs (3 to 12 atoms): 10 to 58 s each on 16 vCPUs (AMD EPYC).", "melt, quench and vibrations of the glass with PET-MAD, 6 runs (126 atoms): 1,980 to 3,028 s each on 4 vCPUs (AMD EPYC).", "r²SCAN relaxation of the glass in our DFT code, 6 runs (126 atoms): 146 to 790 s each on 16 vCPUs (AMD EPYC).", "levels of the glass in our DFT code, once with HSE06 and twice with dielectric-dependent PBE0, 6 runs (126 atoms): 514 to 876 s each on 16 vCPUs (AMD EPYC).", "melt and quench of the film with PET-MAD, 16 runs (159 atoms): 1,170 to 3,720 s each on 4 vCPUs (AMD EPYC, Intel Xeon).", "relaxation of the sheet on the film with PET-MAD and D3, 16 runs (195 atoms): 300 to 738 s each on 4 vCPUs (AMD EPYC, Intel Xeon).", "r²SCAN+rVV10 relaxation of the stack in our DFT code, 16 runs (195 atoms): 84 to 333 s each on 16 vCPUs (AMD EPYC, Intel Xeon)."]}